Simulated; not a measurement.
{"formula": "Ca2Cr2O7", "space_group": "C2/m", "property": "electric field gradients and quadrupole couplings", "method": {"name": "r²SCAN+U (U = 1 eV on Cr)", "program": "dft", "known_error": "In our tests on 74 crystals, none a known magnet or with a U, 83 quadrupole couplings lay typically 10% from the measured ones, but small ones can be far off, and in four salts with nearly degenerate d orbitals Fe's Mössbauer splittings were mostly 1.6 to 3 times too large."}, "notes": ["The gradients are for atoms at rest. Vzz is the tensor's principal value of largest size. A coupling is the size of eQVzz/h, for the isotope's tabulated quadrupole moment Q (Stone, IAEA, INDC(NDS)-0833, 2021). A site's number counts its element's sites in the structure's order.", "The remaining notes are on the crystal's structure and ground state.", "r²SCAN+U can choose the wrong magnetic order, or give one to a crystal that really has none."], "caution": "The crystal's structure or ground state is in some doubt; see the notes after the results.", "structure": {"cell": {"a": 7.112, "b": 9.314, "c": 4.917, "beta": 101.72}, "sites": [["Ca", "4g", 0, 0.3068, 0], ["Cr", "4i", 0.2229, 0, 0.4102], ["O", "2c", 0, 0, 0.5], ["O", "4i", 0.3817, 0, 0.7135], ["O", "8j", 0.2365, 0.1493, 0.2227]], "relaxed_in": "r²SCAN+U (U = 1 eV on Cr)", "starting_structure": "a calculated one from the Alexandria database"}, "values": {"sites": {"Ca": {"Vzz_1e21_V_per_m2": 2.47, "asymmetry": 0.54, "isotope": "43Ca", "quadrupole_coupling_size_MHz": 2.43, "highest_NQR_line_MHz": 0.506}, "Cr": {"Vzz_1e21_V_per_m2": 3.39, "asymmetry": 0.71, "isotope": "53Cr", "quadrupole_coupling_size_MHz": 12.3, "highest_NQR_line_MHz": 6.65}, "O1": {"Vzz_1e21_V_per_m2": 5.08, "asymmetry": 0.19, "Vzz_axis": "towards a neighbouring Cr", "isotope": "17O", "quadrupole_coupling_size_MHz": 3.15, "highest_NQR_line_MHz": 0.937}, "O2": {"Vzz_1e21_V_per_m2": 4.26, "asymmetry": 0.52, "Vzz_axis": "towards a neighbouring Cr", "isotope": "17O", "quadrupole_coupling_size_MHz": 2.64, "highest_NQR_line_MHz": 0.755}, "O3": {"Vzz_1e21_V_per_m2": 4.25, "asymmetry": 0.58, "Vzz_axis": "towards a neighbouring Cr", "isotope": "17O", "quadrupole_coupling_size_MHz": 2.63, "highest_NQR_line_MHz": 0.747}}}, "ground_state": {"method": "r²SCAN+U", "program": "dft", "energy_above_hull_meV_per_atom": 91, "magnetic_order": "antiferromagnetic"}, "notes_on_the_results": {"notes": ["By Löwdin's projections, O1's p orbital along the axis of Vzz holds 1.51 electrons, and the two across it 1.65 each on average; O2's p orbital along the axis of Vzz holds 1.52 electrons, and the two across it 1.67 each on average; O3's p orbital along the axis of Vzz holds 1.52 electrons, and the two across it 1.67 each on average. These counts move charge from anions to cations, so they compare only between sites with like neighbours, and to about 0.03 electron. In our tests an imbalance of under 0.2 electron followed the gradient poorly.", "The gradients are those of the magnetic state, whose order, uneven filling of the orbitals or slight distortion can give a site a gradient or an asymmetry that the structure's symmetry forbids. Where it makes a site's atoms differ, the largest is given. Vzz runs from +3.91 to +4.25 at O3. An NQR line leaves out the hyperfine field of that order, which would split it.", "The remaining notes are on the crystal's structure and ground state.", "Another structure of this formula, one built by analogy with a form of Ca₂V₂O₇, in space group P-1, lies 36 meV per atom below the crystal.", "In its magnetic order, a distortion shifts atoms by up to 0.01 Å, which is averaged out in the structure that is given.", "The electrons with a U may settle in several states, and this is the lowest that a search found in this cell.", "In our tests on oxides of tetravalent or pentavalent Cr, so narrow a gap in r²SCAN with a U was typically a quarter of HSE06's. So it may be several times too narrow, though the only one that we could set against measurement was too wide."]}, "run_times": {"this_property": ["r²SCAN+U single point with electric field gradients (22 atoms, 160 k-points, spin-polarised): 48 s on 16 vCPUs (AMD EPYC).", "r²SCAN+U single point (22 atoms, 160 k-points, spin-polarised): 72 s on 16 vCPUs (AMD EPYC).", "Together these used 32 vCPU-minutes."]}}